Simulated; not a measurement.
{"formula": "V6RhSn", "space_group": "Pm-3", "property": "relaxed structure and formation energy", "method": {"name": "r²SCAN", "program": "dft", "known_error": "On magnetic metals in our tests, it missed measured formation enthalpies by 0.08 eV per atom and volumes by 2% on average. Its competing phases and elements may have used any of our builds. Put on one zero, their energies agreed within 0.13 meV per atom in nine of ten, but about one magnetic run in fifty ended in another state."}, "notes": ["A learned potential took the relaxation's first steps, and DFT finished it. No distortion of lower symmetry was looked for, except any that an order of spins or orbitals brings, so the crystal may be unstable against one.", "The values with spin–orbit coupling rest on a further run, with no atom moved and the spins started along c. All the others leave it out.", "The hull is built from a list of measured and predicted phases of these elements, in the same method. Most of those were relaxed by a learned potential and then loosely by DFT, which in a few left the potential's cell as it was.", "In our tests the cohesive energies of 22 transition metals missed by 0.4 eV per atom on average, and a compound carries its elements' errors in proportion.", "The states at the Fermi level are averaged over about 0.1 eV.", "The formation energy is relative to bcc V, fcc Rh and grey Sn.", "Our list of phases has no other structure of this formula, so none was compared.", "r²SCAN puts grey tin, the reference for Sn, about 0.1 eV per atom too far below white tin, the metal (against the real difference in Mehl et al., arXiv:2010.07168). So a metal's formation energy can be about 0.1 eV too high for each Sn atom, as our fit to measured intermetallics also finds, with a wide scatter. That changes its energy above the hull only where elemental Sn is a competing phase."], "caution": "Some of these results are doubtful; see the notes after them.", "values": {"formation_energy_eV_per_atom": -0.182, "energy_above_hull_meV_per_atom": 75, "cohesive_energy_eV_per_atom": 4.77, "band_gap_eV": 0.0, "states_at_fermi_level_per_eV_per_atom": 0.89, "unenhanced_sommerfeld_coefficient_mJ_per_K2_per_mol_of_atoms": 2.1, "density_g_per_cm3": 7.68, "volume_Å3_per_atom": 14.26, "magnetic_order": "antiferromagnetic", "kind_of_order_is_decided_in_this_method": false, "net_moment_μB_per_formula_unit": 0.0, "formation_energy_with_spin_orbit_eV_per_atom": -0.183, "band_gap_with_spin_orbit_eV": 0.0, "states_at_fermi_level_with_spin_orbit_per_eV_per_atom": 0.89, "dimensions_of_bonding": 3, "is_polar": false, "nearest_neighbours_Å": {"V–V": 2.32, "V–Rh": 2.69, "V–Sn": 2.74}, "neighbours": {"V": "10 V (1 at 2.32, 1 at 2.53 and 8 at 2.97 Å), 2 Rh at 2.69 Å and 2 Sn at 2.74 Å", "Rh": "12 V at 2.69 Å [distorted icosahedron]", "Sn": "12 V at 2.74 Å [icosahedron]"}, "lowest_mixture_of_other_formulas": [{"formula": "V3Rh", "space_group": "Pm-3n", "share_of_atoms": 0.5, "formation_energy_eV_per_atom": -0.365, "structure_is_from": "the Materials Project"}, {"formula": "V3Sn", "space_group": "Pm-3n", "share_of_atoms": 0.5, "formation_energy_eV_per_atom": -0.147, "structure_is_from": "the Materials Project"}], "energy_above_that_mixture_meV_per_atom": 75}, "structure": {"cell": {"a": 4.85}, "sites": [["V", "6f", 0.2388, 0, 0.5], ["Rh", "1a", 0, 0, 0], ["Sn", "1b", 0.5, 0.5, 0.5]], "relaxed_in": "r²SCAN", "before_relaxation": {"source": "a calculated one from the Open Quantum Materials Database", "space_group": "Pm-3", "cell": {"a": 4.849}, "sites": [["V", "6f", 0.2359, 0, 0.5], ["Rh", "1a", 0, 0, 0], ["Sn", "1b", 0.5, 0.5, 0.5]]}}, "notes_on_the_results": {"notes": ["The magnetic order is undecided, since the lowest states are too close to rank with confidence. DFT often gives a metal weak moments that the real one lacks, so this one's may not be real."]}, "run_times": {"relaxation_and_ground_state": ["The learned potential PET-OMat, first guess at the structure, which DFT may not use (8 atoms): 8 s on 4 vCPUs (AMD EPYC).", "r²SCAN single point, 9 runs (8 atoms): from 5 s (432 k-points, light settings) to 45 s (432 k-points, spin-polarised, light settings) on 4 vCPUs (AMD EPYC), summing to 2.9 min.", "r²SCAN single point, 5 runs (spin-polarised): from 13 s (16 atoms, 6×6×6 k-mesh, light settings) to 30 s (8 atoms, 864 k-points) on 16 vCPUs (AMD EPYC), summing to 1.7 min.", "r²SCAN relaxation, 2 runs (8 atoms, 432 k-points, 5 steps): 12 to 15 s each on 4 vCPUs (AMD EPYC).", "r²SCAN relaxation (8 atoms, 432 k-points, spin-polarised, 7 steps): 35 s on 16 vCPUs (AMD EPYC).", "r²SCAN single point with band energies (8 atoms, 864 k-points, bands at 342 k-points, spin-polarised): 38 s on 16 vCPUs (AMD EPYC).", "r²SCAN single point with density of states (8 atoms, 6×6×6 k-mesh, 12×12×12 k-mesh for the density of states, spin-polarised): 24 s on 16 vCPUs (AMD EPYC).", "r²SCAN+SOC single point with density of states (8 atoms, 6×6×6 k-mesh, 12×12×12 k-mesh for the density of states): 2.8 min on 16 vCPUs (AMD EPYC).", "Together these used 1.9 vCPU-hours."]}}